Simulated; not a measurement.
{"formula": "Sr10Cu5WMo4O30", "space_group": "C2/m", "property": "refractive index and optical absorption", "method": {"name": "r²SCAN by independent particles, moved to HSE06's gap, without excitons, local fields, phonons or spin–orbit coupling", "program": "dft", "known_error": "We have no test on magnets, and in our tests on 54 other crystals with direct gaps over 1.2 eV, it missed the refractive index measured below the gap by 3% on average."}, "notes": ["The onsets share the error of HSE06's gap. In our tests on nine magnetic oxides of copper, HSE06's gap was always wider than the measured one, by 1.4 eV on average.", "The remaining notes are on the crystal's structure and ground state.", "r²SCAN can choose the wrong magnetic order, or give one to a crystal that really has none."], "caution": "Some of these results are doubtful; see the notes after them.", "values": {"refractive_index_at_long_wavelengths": 2.22, "electronic_permittivity": 4.94, "refractive_index_at_589_nm": 2.32, "refractive_index_at_589_nm_by_polarisation": {"along b": 2.14, "at 35° from c": 2.39, "at 46° from a": 2.41}, "birefringence_at_long_wavelengths": 0.2, "birefringence_at_589_nm": 0.261, "abbe_number": 16, "onset_of_direct_absorption_at_1_per_μm_eV": 3.3, "onset_above_band_gap_eV": 0.04, "onset_of_direct_absorption_at_10_per_μm_eV": 3.86, "direct_absorption_at_589_nm_per_μm": 0, "efficiency_of_an_ideal_solar_cell_0.5_μm_thick_by_direct_absorption_percent": 2.2}, "structure": {"cell": {"a": 7.61, "b": 8.522, "c": 19.402, "beta": 101.3}, "sites": [["Sr", "4g", 0, 0.25, 0], ["Sr", "8j", 0.0999, 0.25, 0.1998], ["Sr", "8j", 0.1997, 0.2499, 0.3994], ["Cu", "2c", 0, 0, 0.5], ["Cu", "4i", 0.2, 0, 0.9001], ["Cu", "4i", 0.3998, 0, 0.2997], ["W", "2d", 0, 0.5, 0.5], ["Mo", "4i", 0.1002, 0, 0.7001], ["Mo", "4i", 0.3, 0, 0.0999], ["O", "4h", 0, 0.275, 0.5], ["O", "4i", 0.0434, 0, 0.0814], ["O", "4i", 0.0968, 0, 0.6013], ["O", "4i", 0.1034, 0, 0.7991], ["O", "4i", 0.1564, 0, 0.3183], ["O", "4i", 0.2434, 0, 0.4812], ["O", "4i", 0.2968, 0, 0.001], ["O", "4i", 0.3031, 0, 0.1988], ["O", "4i", 0.3567, 0, 0.7187], ["O", "4i", 0.4435, 0, 0.8816], ["O", "4i", 0.4972, 0, 0.401], ["O", "8j", 0.1001, 0.2249, 0.7002], ["O", "8j", 0.2001, 0.2751, 0.9001]], "relaxed_in": "r²SCAN", "starting_structure": "a calculated one from the Materials Project"}, "ground_state": {"method": "r²SCAN", "program": "dft", "energy_above_hull_meV_per_atom": 39, "magnetic_order": "antiferromagnetic"}, "notes_on_the_results": {"notes": ["Every transition is moved up by 2.19 eV, which makes the least direct gap 3.26 eV, as in HSE06. That is also its band gap, to within 0.02 eV. The calculated cell, of 100 atoms, is nearly 10 copies of a smaller one, whose bands it folds together, so the least direct gap here may be an indirect gap of that smaller cell.", "The transition across r²SCAN's least direct gap is weak: its Kane energy 2|p|²/m is 0.04 eV, as a mean over polarisations. That is summed over the 2 transitions within about 0.03 eV of the lowest. The first transition at that point whose mean Kane energy is 1 eV or more lies 0.62 eV higher.", "The polarisations' onsets lie close together: their spread, from where one reaches 1 per μm to where all do, is 0.08 eV.", "Up to 10 eV, the mean ε₂, smoothed by 0.1 eV, has peaks of 5.6 at 4.0 eV and 7.0 at 6.5 eV.", "The shift exceeds the gap that it corrects, so the strength of the absorption near the edge is uncertain. Where that absorption is strong, the index is uncertain too, even at long wavelengths. In a magnet one shift for all transitions is crude, and those within an ion's own shell, which colour many such crystals, are missing. If p, d or f levels of W form a band edge, spin–orbit coupling mixes them, which can brighten a weak or forbidden transition, though not one that parity forbids.", "The remaining notes are on the crystal's structure and ground state.", "Without a U, the gap in r²SCAN of a compound with moments on an open d shell can be several times too narrow."]}, "run_times": {"this_property": ["HSE06 single point with band energies (100 atoms, 6 k-points, bands at 3 k-points, spin-polarised): 8.1 min on 32 vCPUs (Intel Xeon).", "r²SCAN single point with independent-particle optics (100 atoms, 36 k-points, 18-point k-mesh for the optics, 869 bands, k·p interpolation between the k-points, spin-polarised): 28 min on 16 vCPUs (Intel Xeon).", "r²SCAN single point with independent-particle optics (100 atoms, 36 k-points, 1 k-point for the optics, 273 empty bands, spin-polarised): 14 min on 16 vCPUs (AMD EPYC).", "Together these used 15 vCPU-hours."]}}